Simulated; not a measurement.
{"formula": "Ca6IrSb2", "space_group": "P-62m", "property": "plasma frequency and Fermi velocity", "method": {"name": "r²SCAN+rVV10", "program": "The DFT code and BoltzTraP2 26.3.1", "known_error": "In our tests on 28 metals, its plasma frequencies missed the measured ones by 13% in the median and were mostly too high, most of all in the magnets Fe and FeSn, at 1.7 and 2.6 times the measured."}, "notes": ["BoltzTraP2 interpolated the bands from 114 irreducible k-points. The sums over the Fermi surface are at 300 K, without spin–orbit coupling. The plasma frequency is Drude's, unscreened. All electrons are taken to have one mean free path λ, which isn't calculated. Correlations that make electrons heavier are left out.", "These are the figures of the magnetic order that is given, and can change much with that order.", "The remaining notes are on the crystal's structure and ground state.", "r²SCAN+rVV10 can give a metal moments that are too large, or that the real one lacks, and can choose the wrong order."], "values": {"plasma_frequency_eV": 1.35, "rms_fermi_velocity_1e5_m_per_s": 2.12, "resistivity_times_mean_free_path_1e-16_ohm_m2": 64.0, "lowest_plasma_frequency_eV": 0.92, "highest_plasma_frequency_eV": 1.94, "resistivity_times_mean_free_path_along_best_axis_1e-16_ohm_m2": 36.0, "resistivity_times_mean_free_path_along_worst_axis_1e-16_ohm_m2": 105}, "structure": {"cell": {"a": 8.153, "c": 4.5}, "sites": [["Ca", "3f", 0.3981, 0, 0], ["Ca", "3g", 0.7601, 0, 0.5], ["Ir", "1a", 0, 0, 0], ["Sb", "2d", "1/3", "2/3", 0.5]], "relaxed_in": "r²SCAN+rVV10", "starting_structure": "a calculated one from the Alexandria database"}, "ground_state": {"method": "r²SCAN+rVV10", "program": "dft", "energy_above_hull_meV_per_atom": 31, "magnetic_order": "antiferromagnetic"}, "notes_on_the_results": {"notes": ["The plasma frequency is 0.92 eV in the ab plane and 1.94 along c, with a root mean square of 1.35. On their own k-mesh, these sums have 0.45 states per eV and atom at the Fermi level.", "The resistivity times λ is 105 × 10⁻¹⁶ Ω m² in the ab plane and 36.0 along c, with a harmonic mean of 64.0.", "The remaining notes are on the crystal's structure and ground state.", "Spin–orbit coupling takes the ground state's density of states at the Fermi level from 0.42 to 0.32 per eV per atom."]}, "run_times": {"this_property": ["r²SCAN+rVV10 single point with band energies, 5 runs (18 atoms, 6×6×6 k-mesh, spin-polarised): from 30 s (bands at 50 k-points) to 2.7 min (bands at 320 k-points) on 16 vCPUs (AMD EPYC), summing to 6.7 min.", "BoltzTraP2, band interpolation and Boltzmann transport, 3 runs (18 atoms, 8 bands): from 2 s (50 irreducible k-points) to 3 s (114 irreducible k-points) on 4 vCPUs (AMD EPYC), summing to 8 s.", "Together these used 1.8 vCPU-hours."]}}